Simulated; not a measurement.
{"formula": "Y7Au3", "space_group": "P6_3mc", "property": "relaxed structure and formation energy", "method": {"name": "r²SCAN", "program": "our DFT code", "known_error": "On alloys and other crystals with few anions or none in our tests, it missed measured formation enthalpies by 0.05 eV per atom and volumes by 1.5% on average. Its competing phases and elements may have used any of our builds. Put on one zero, their energies agreed within 0.13 meV per atom in nine of ten, but about one magnetic run in fifty ended in another state."}, "notes": ["A learned potential took the relaxation's first steps, and DFT finished it. No distortion of lower symmetry was looked for, except any that an order of spins or orbitals brings, so the crystal may be unstable against one.", "The values with spin–orbit coupling rest on a further run, with no atom moved and the spins started along c. All the others leave it out. In our tests on six compounds, our DFT code and VASP differed by 0.01 eV per atom on average in the coupling's effect on the formation energy.", "The hull is built from a list of measured and predicted phases of these elements, in the same method. Most of those were relaxed by a learned potential and then loosely by DFT, which in a few left the potential's cell as it was.", "In our tests the cohesive energies of 22 transition metals missed by 0.4 eV per atom on average, and a compound carries its elements' errors in proportion.", "The states at the Fermi level are averaged over about 0.1 eV.", "A label such as Y1 counts that element's sites, in the structure's order.", "The formation energy is relative to hcp Y (ferromagnetic in r²SCAN, unlike the real metal; the moments lower that metal by about 40 meV per Y atom) and fcc Au.", "Our list of phases has no other structure of this formula, so none was compared.", "r²SCAN can give a metal moments that are too large, or that the real one lacks, and can choose the wrong order."], "values": {"formation_energy_eV_per_atom": -0.597, "energy_above_hull_meV_per_atom": 41, "cohesive_energy_eV_per_atom": 4.51, "band_gap_eV": 0.0, "states_at_fermi_level_per_eV_per_atom": 0.88, "unenhanced_sommerfeld_coefficient_mJ_per_K2_per_mol_of_atoms": 2.08, "density_g_per_cm3": 7.14, "volume_Å3_per_atom": 28.23, "magnetic_order": "ferromagnetic", "kind_of_order_is_decided_in_this_method": true, "net_moment_μB_per_formula_unit": 2.11, "formation_energy_with_spin_orbit_eV_per_atom": -0.634, "band_gap_with_spin_orbit_eV": 0.0, "states_at_fermi_level_with_spin_orbit_per_eV_per_atom": 0.89, "dimensions_of_bonding": 3, "is_polar": true, "nearest_neighbours_Å": {"Y–Au": 2.92}, "neighbours": {"Y1": "3 Au at 2.96 Å and 9 Y (3 at 3.58, 3 at 3.75 and 3 at 3.85 Å)", "Y2": "3 Au (1 at 2.94 and 2 at 2.97 Å) and 11 Y at 3.71 to 3.92 Å [1 more Au at 3.85 Å]", "Y3": "4 Au (2 at 2.92 and 2 at 3.52 Å, the nearest two 95° apart) and 10 Y at 3.48 to 3.88 Å", "Au": "8 Y (6 at 2.92 to 2.97 and 2 at 3.52 Å)"}, "lowest_mixture_of_other_formulas": [{"formula": "Y2Au", "space_group": "Pnma", "share_of_atoms": 0.9, "formation_energy_eV_per_atom": -0.709, "structure_is_from": "the Materials Project"}, {"formula": "Y", "share_of_atoms": 0.1}], "energy_above_that_mixture_meV_per_atom": 41}, "structure": {"cell": {"a": 10.074, "c": 6.424}, "sites": [["Y", "2b", "1/3", "2/3", 0], ["Y", "6c", 0.1283, 0.8717, 0.1779], ["Y", "6c", 0.4617, 0.5383, 0.4877], ["Au", "6c", 0.1904, 0.8096, 0.7526]], "relaxed_in": "r²SCAN", "before_relaxation": {"source": "a calculated one from the Alexandria database", "space_group": "P6_3mc", "cell": {"a": 10.087, "c": 6.412}, "sites": [["Y", "2b", "1/3", "2/3", 0], ["Y", "6c", 0.1285, 0.8715, 0.1808], ["Y", "6c", 0.4625, 0.5375, 0.4774], ["Au", "6c", 0.1908, 0.8092, 0.7464]]}}, "notes_on_the_results": {"notes": ["The relaxed crystal is itself among the listed phases, one from Alexandria."]}, "run_times": {"relaxation_and_ground_state": ["The learned potential PET-MAD, first guess at the structure, which DFT may not use (20 atoms): 12 s on 4 vCPUs (AMD EPYC).", "Our DFT code, r²SCAN single point, 2 runs (20 atoms): 22 s (96 k-points, light settings) and 53 s (36 k-points, spin-polarised) on 4 vCPUs (AMD EPYC).", "Our DFT code, r²SCAN single point, 7 runs (spin-polarised): from 19 s (20 atoms, 96 k-points, light settings) to 3.4 min (40 atoms, 108 k-points) on 16 vCPUs, summing to 10 min.", "Our DFT code, r²SCAN relaxation, 2 runs (spin-polarised): 67 s (20 atoms, 96 k-points, 6 steps) and 93 s (40 atoms, 40 k-points, 5 steps) on 16 vCPUs (AMD EPYC).", "Our DFT code, r²SCAN single point with band energies (20 atoms, 200 k-points, bands at 68 k-points, spin-polarised): 61 s on 16 vCPUs (AMD EPYC).", "Our DFT code, r²SCAN single point with density of states (20 atoms, 45 k-points, 360-point k-mesh for the density of states, spin-polarised): 39 s on 16 vCPUs (AMD EPYC).", "Our DFT code, r²SCAN+SOC single point with density of states (20 atoms, 45 k-points, 360-point k-mesh for the density of states): 87 s on 16 vCPUs (AMD EPYC).", "Together these used 4.3 vCPU-hours."]}}